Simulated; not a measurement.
{"formula": "SrAgCuSe2", "space_group": "C2/m", "property": "elastic stiffness", "method": {"name": "r²SCAN, from the stresses under strains of about 1% with the atoms relaxed, at 0 K", "program": "dft", "known_error": "In our tests of r²SCAN on semiconductors and insulators without moments, the bulk modulus was typically 6% from the measured one (167 crystals), and the shear modulus 4%, mostly too high (57)."}, "notes": ["The constants are the independent ones, in Voigt's notation, with x along a and y in the plane of a and b.", "The remaining notes are on the crystal's structure and ground state.", "r²SCAN puts Cu's and Ag's filled d levels too high, so such a compound's gap is typically 0.6 to 1.1 eV too narrow, and can close."], "caution": "The crystal's structure or ground state is in some doubt; see the notes after the results.", "structure": {"cell": {"a": 12.372, "b": 4.167, "c": 10.07, "beta": 118.92}, "sites": [["Ag", "4i", 0.0823, 0, 0.4239], ["Sr", "4i", 0.3226, 0, 0.8406], ["Cu", "4i", 0.4236, 0, 0.2472], ["Se", "4i", 0.0738, 0, 0.8778], ["Se", "4i", 0.3186, 0, 0.3934]], "relaxed_in": "r²SCAN", "starting_structure": "a calculated one from the Alexandria database"}, "values": {"bulk_modulus_GPa": null, "shear_modulus_GPa": null, "young_modulus_GPa": null, "poisson_ratio": null, "elastically_stable": false, "elastic_constants_GPa": {"C11": 58.1, "C12": 18.8, "C13": 34.8, "C22": 116, "C23": 51.8, "C33": 75.0, "C44": 27.9, "C55": 26.2, "C66": -8.6, "C15": -3.6, "C25": -0.1, "C35": 8.2, "C46": 0.5}, "density_g_per_cm3": 6.09}, "ground_state": {"method": "r²SCAN", "program": "dft", "energy_above_hull_meV_per_atom": 94, "magnetic_order": "none"}, "notes_on_the_results": {"notes": ["The crystal is mechanically unstable, and has no moduli: the strain ε₆ lowers its energy.", "The remaining notes are on the crystal's structure and ground state.", "The crystal's relaxation moved far from the starting structure."]}, "run_times": {"this_property": ["r²SCAN relaxation in a fixed cell for the elastic constants, 9 runs (10 atoms, 240 k-points): from 11 s (4 steps) to 82 s (5 steps) on 16 vCPUs, summing to 6.3 min.", "r²SCAN single point for the elastic constants (10 atoms, 240 k-points): 41 s on 4 vCPUs (Intel Xeon).", "Together these used 1.7 vCPU-hours."]}}